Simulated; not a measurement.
{"formula": "GaAl3P4", "space_group": "P-43m", "property": "a dopant's or impurity's charge states, levels and formation energy", "of": {"defect": "N on P's site"}, "series": ["Guests on P's site in GaAl3P4 (P-43m)", "N on P's site in different crystals"], "results": {"r²SCAN": {"method": {"name": "r²SCAN supercell at one k-point, searched from several starting structures in PBEsol, corrected for its size, and set against HSE06's band edges, with the energies of the states that are stable or nearly so from a larger supercell of 96 atoms", "program": "VASP 6.6.1 for the supercells and the alignment of the band edges, and our DFT code for the host's permittivities, gap in HSE06 and competing phases, with our own scripts for the search, the relaxations and the size correction", "known_error": "As it's run here, against 16 measured levels of s and p elements on a site (12 in Si or Ge), this method was 0.09 eV off on average, or 7% of the gap (34% at worst), where guessing mid-gap is 31% off. That passed our mark. It gave no value for 2 more. The tests of the method as it's run here weren't blind: the calculation, and our rules for which values count, were refined after results on those cases had been seen, though nothing was fitted to them. Formation energies were checked only for 8 interstitial 3d metals in Si, and were 0.43 eV (16%) from measured ones on average, and mostly too low.", "formation_energies": "They are VASP's, all raised by 0.10 eV, which is our DFT code's difference from it on single points at a charge of 0, each with its own elements. That is because VASP's PAW files here are lighter."}, "values": {"host_band_gap_in_HSE06_eV": 2.31, "stable_charges": [0], "transition_levels": [], "formation_energy_with_fermi_level_at_valence_band_top_eV": {"0": 2.01, "-2": 7.36}, "formation_energy_with_fermi_level_in_mid_gap_eV": 2.01, "growth_for_these_energies": {"favours_the_defect": "most", "chemical_potentials_from_elements_at_0_K_eV": {"N": -2.81, "P": -1.05}, "in_equilibrium_with": ["solid AlP from the Materials Project", "solid AlN from the Materials Project"]}}, "bader_charges": {"method": "Bader's partition of r²SCAN's density in our DFT code, on VASP's structures and spins, in units of e. They are usually much smaller than formal charges.", "by_the_cell's_charge": {"0": {"guest": -2.24, "atom_that_it_replaces": -1.89, "nearest_neighbours": [{"element": "Ga", "count": 1, "mean_charge": 1.07, "in_the_perfect_crystal": 0.92}, {"element": "Al", "count": 3, "mean_charge": 2.26, "in_the_perfect_crystal": 2.21}]}}}, "second_code": {"method": "Our DFT code repeated the stable states in r²SCAN as single points on VASP's structures and spins, with its own PAW files and its own energies of the elements. It then searched each for a lower electronic state, with the spin free and the atoms held. The structures, the band edges, any change in a larger supercell and any hydrogen-like estimate are taken from the first calculation, so those aren't checked.", "formation_energy_from_the_elements_in_mid_gap": {"VASP_eV": 0.14, "dft_eV": 0.24, "difference_as_percent": 71.1}, "search_by_charge": {"0": "It found no state more than 0.05 eV lower."}}}, "HSE06": {"method": {"name": "HSE06 supercell at one k-point, with the atoms relaxed from where r²SCAN left them after a search in PBEsol, and corrected for its size, with r²SCAN's changes of energy in a larger supercell of 96 atoms", "program": "Our DFT code, after the semilocal runs in VASP 6.6.1, with our own scripts for the search, the relaxations and the size correction", "known_error": "As it's run here, against 18 measured levels of s and p elements on a site (13 in Si or Ge), this method was 0.08 eV off on average, or 9% of the gap (36% at worst), and mostly too high, where guessing mid-gap is 32% off. That passed our mark. The tests of the method as it's run here weren't blind: the calculation, and our rules for which values count, were refined after results on those cases had been seen, though nothing was fitted to them."}, "values": {"host_band_gap_eV": 2.31, "stable_charges": [0], "transition_levels": []}}, "DD-RSH-CAM": {"method": {"name": "DD-RSH-CAM supercell at one k-point, with the atoms relaxed from where r²SCAN left them after a search in PBEsol, and corrected for its size, with r²SCAN's changes of energy in a larger supercell of 96 atoms", "program": "Our DFT code, after the semilocal runs in VASP 6.6.1, with our own scripts for the search, the relaxations and the size correction", "known_error": "As it's run here, against 16 measured levels of s and p elements on a site (13 in Si or Ge), this method was 0.10 eV off on average, or 10% of the gap (42% at worst), and mostly too high, where guessing mid-gap is 31% off. That passed our mark. It gave no value for 2 more. The tests of the method as it's run here weren't blind: the calculation, and our rules for which values count, were refined after results on those cases had been seen, though nothing was fitted to them."}, "values": {"host_band_gap_eV": 2.45, "stable_charges": [0], "transition_levels": []}}}, "agreement": "The functionals r²SCAN, HSE06 and DD-RSH-CAM agree that this defect stays neutral, with no donor or acceptor level. These results aren't independent: the hybrids start from r²SCAN's structures and spins, or from each other's, and try no other charge, and r²SCAN takes HSE06's band edges.", "formation_energy_from_the_elements_in_mid_gap": {"about": "The guest comes from its element at 0 K, and any atom that it replaces returns to its own, so no compound limits their chemical potentials. The Fermi level is in the middle of HSE06's gap, and each method has its own lowest charge there. The elements have r²SCAN's structures and magnetic orders in each method, but for weak moments and moves worth under 0.05 eV, and any change that r²SCAN found in a larger supercell is added in each. Unless it's noted otherwise, the r²SCAN and rev-vdW-DF2 values are VASP's, shifted by our DFT code's difference from it on single points in r²SCAN. The HSE06 value comes from the same code and supercells as its levels, with no dispersion forces. The rev-vdW-DF2 value comes from single points in VASP on r²SCAN's structures and spins, at each charge within 0.5 eV of the lowest in r²SCAN. HSE06's and rev-vdW-DF2's formation energies haven't been checked against measurements.", "r²SCAN": {"program": "VASP, shifted towards our DFT code", "charge": 0, "energy_eV": 0.24}, "HSE06": {"program": "our DFT code", "charge": 0, "energy_eV": 0.47, "by_charge_with_fermi_level_at_valence_band_top_eV": {"0": 0.47}}, "rev-vdW-DF2": {"program": "VASP, shifted towards our DFT code", "charge": 0, "energy_eV": -0.08}, "agreement": {"on_the_sign": "too near zero to tell", "spread_eV": 0.55, "spread_as_percent_of_the_mean_size": 209}}, "explaining_quantities": {"about": "These are for the first supercell, and the charges that came out stable, except those whose energy is only an estimate. Each functional relaxes from the last one's structure, and stops once it's predicted to gain under 8 meV more (16 in r²SCAN, after its first step), so distances may be a few hundredths of an Å off its own minimum, or still the last one's. One k-point can split bonds that should be equal, by as much as 6% for a soft centre in a narrow gap, and so a splitting of that size doesn't show a real distortion. A guest's move off its site may be false too. Orbitals are Kohn–Sham ones at the supercell's one k-point, which misses the band edges, and count from that functional's own valence-band top with no correction for the cell's charge, so they aren't transition levels. The nearest atoms needn't all be bonded.", "host_band_edges_on_r²SCAN's_structure_with_the_mean_potentials_aligned": {"r²SCAN": {"valence_band_top_eV": 0.0, "conduction_band_bottom_eV": 1.94}, "HSE06": {"valence_band_top_eV": -0.29, "conduction_band_bottom_eV": 2.02}}, "host_static_permittivity_in_r²SCAN_principal_values": [10.0, 10.0, 10.0], "r²SCAN": {"moments_and_shares": "within VASP's atomic spheres", "nearest_atoms_of_the_replaced_atom_Å": {"Al": [2.37, 2.37, 2.37], "Ga": [2.37]}, "by_charge": {"0": {"no_atom_moved_in_this_functional": true, "nearest_atoms_Å": {"Al": [1.99, 1.99, 1.99], "Ga": [2.12]}, "guest_off_its_site_Å": 0.04, "largest_move_of_a_host_atom_Å": 0.37, "the_cell's_moment_μB": 0, "highest_filled_orbital": {"eV": -0.4, "percent_on_the_guest": 0}, "lowest_empty_orbital": {"eV": 2.28, "percent_on_the_guest": 8}}}}, "HSE06": {"moments_and_shares": "Hirshfeld's and Voronoi's, in our DFT code", "nearest_atoms_of_the_replaced_atom_Å": {"Al": [2.37, 2.37, 2.37], "Ga": [2.37]}, "by_charge": {"0": {"no_atom_moved_in_this_functional": true, "nearest_atoms_Å": {"Al": [1.99, 1.99, 1.99], "Ga": [2.12]}, "guest_off_its_site_Å": 0.04, "largest_move_of_a_host_atom_Å": 0.37, "the_cell's_moment_μB": 0, "highest_filled_orbital": {"eV": -0.43, "percent_on_the_guest": 0}, "lowest_empty_orbital": {"eV": 2.7, "percent_on_the_guest": 4}}}}, "DD-RSH-CAM": {"moments_and_shares": "Hirshfeld's and Voronoi's, in our DFT code", "nearest_atoms_of_the_replaced_atom_Å": {"Al": [2.37, 2.37, 2.37], "Ga": [2.38]}, "by_charge": {"0": {"no_atom_moved_in_this_functional": true, "nearest_atoms_Å": {"Al": [1.98, 1.99, 1.99], "Ga": [2.13]}, "guest_off_its_site_Å": 0.04, "largest_move_of_a_host_atom_Å": 0.37, "the_cell's_moment_μB": 0, "highest_filled_orbital": {"eV": -0.42, "percent_on_the_guest": 0}, "lowest_empty_orbital": {"eV": 2.87, "percent_on_the_guest": 4}}}}}, "structure": {"host": {"relaxed_in": "r²SCAN", "relaxed_by": "our DFT code", "cell": {"a": 5.473}, "sites": [["Ga", "1a", 0, 0, 0], ["Al", "3c", 0, 0.5, 0.5], ["P", "4e", 0.2502, 0.2502, 0.2502]], "starting_structure": "an ordered model of a disordered alloy, made by putting other elements into a structure from the Materials Project or the Crystallography Open Database and relaxing it with the learned potential PET-OMat"}, "defect_in_r²SCAN": {"supercell_vectors_Å": [[-5.473, -5.473, 5.473], [-5.473, 5.473, 5.473], [-5.473, 0.0, -10.945]], "the_16_nearest_atoms_from_the_guest_by_charge_Å": {"0": [["Al", 1.14, -1.17, 1.13], ["Al", 1.14, 1.13, -1.18], ["Al", -1.18, 1.13, 1.14], ["Ga", -1.23, -1.23, -1.22], ["P", -0.03, 2.64, 2.64], ["P", 2.64, -0.02, 2.64], ["P", 2.64, 2.64, -0.03], ["P", -0.01, -2.68, 2.63], ["P", -0.01, 2.63, -2.68], ["P", -2.68, 2.64, -0.01], ["P", 2.64, -2.68, -0.02], ["P", -2.69, -0.01, 2.66], ["P", 2.64, -0.01, -2.71], ["P", -0.01, -2.69, -2.7], ["P", -2.7, -0.02, -2.69], ["P", -2.7, -2.7, -0.01]]}}}, "notes": {"on all the methods": ["Charges from +2 to −2 were calculated, in a supercell of 48 atoms whose images lie 9.5 Å apart. There, at one mean-value k-point, away from Γ, VASP relaxed 27 defect structures with PBEsol, and then, with r²SCAN, the best at each charge that the defect held. A relaxation stops, often at its first step in the second functional, once it is predicted to gain under 4 meV more in the first or 8 meV in the second (16 after its first step), and that gain is counted. One that runs out of steps may have up to 50 meV left. The size correction (after Kumagai and Oba) uses a static permittivity of 10.0. Of the structures in PBEsol, 4 began from random distortions, at a charge of 0. Where PBEsol left other forms near the best there, the lowest few were relaxed in r²SCAN too. Last, two in PBEsol began from the best structure of a nearby charge. That stage found no clearly lower state that is counted.", "An electron that might trap itself beside it wasn't sought.", "Only the nearest neighbours are listed, so longer bonds may be left out.", "Every value leaves out spin–orbit coupling, which in r²SCAN narrows the host's gap by 0.02 eV (1%).", "The host was relaxed with its symmetry kept. On a coarser k-mesh that both codes took, VASP's gap with the supercell's PAW files differs from our DFT code's in HSE06 by +0.003 eV (+0.1%), and in DD-RSH-CAM by +0.009 eV (+0.4%).", "DD-RSH-CAM's share of exact exchange comes from the electronic permittivity in r²SCAN, and wasn't made self-consistent. Fitted to the screening in the random-phase approximation on r²SCAN's bands, its inverse range is 1.24 Å⁻¹.", "The search can still miss a lower structure. In 91 settled defects of a random sample, twelve further random starting structures at each charge that they held lowered the least energy at some Fermi level by over 0.1 eV in 11, in r²SCAN's first supercell. The median of those falls was 0.4 eV (17% of the gap), and the largest 1.9 eV. Counting unstable charges too, 27 of 424 states fell by over 0.1 eV. This record's values include no such further random structures.", "To scale any error here, 0.1 eV is 4.3% of this crystal's gap in HSE06. The tests and other runs of ours that the methods' notes cite mostly used earlier builds of the programs."], "on r²SCAN": ["Aligned by the mean electrostatic potential, HSE06's valence-band top lies 0.29 eV below r²SCAN's, and its conduction-band bottom 0.08 eV above r²SCAN's, whose gap is 1.94 eV with the supercell's settings. Unless it is said below, a deep level stays put while those edges move, so its depth changes by that edge's shift.", "With r²SCAN, VASP also relaxed the states that are stable or nearly so in a larger supercell, of 96 atoms whose images lie 13.4 Å apart, and corrected them likewise. That changed their energies by +0.02 eV at 0. The results include those changes, while the structures are the first cell's. Any other charge takes the change of the nearest one that was repeated. Counting from the valence-band top, the first cell alone gave no level in the gap.", "The defect is neutral at every Fermi level, with no level in the gap. No negative state was found to be stable in the gap (though the crossing (0/−2) lies only 0.37 eV inside the conduction band).", "At a charge of 0, it has 3 Al at 1.99 Å and 1 Ga at 2.12 Å, where P had 1 Ga at 2.37 Å and 3 Al at 2.37 Å.", "At a charge of −2 it or the atoms near it can rearrange, but the best such structure that was found misses being stable by 0.74 eV where it comes nearest: it has 3 Al at 1.84 to 1.89 Å, where P had 1 Ga at 2.37 Å and 3 Al at 2.37 Å (of which 1 Ga is now 2.78 Å away), and lies 0.7 Å off the site.", "These energies put the crystal 3 meV per atom above its competing phases of other formulas, which is within the functional's error, so it is taken as level with them, which narrows the chemical potentials' range or fixes them.", "With the Fermi level at the valence-band top, the formation energy is 3.78 eV at a charge of +2. By these runs that charge is never stable, and in a larger cell the defect may not keep it.", "N₂ is taken as no richer than at 1000 K and 1 bar, and all else is at 0 K.", "The chemical potentials rest on energies at 0 K in r²SCAN, by our DFT code, of the elements, the host and any competing phases, each relaxed within its symmetry and searched for lower magnetic states in small cells. Those phases were picked from lists of known and predicted crystals by earlier calculations and learned potentials' estimates, so one may have been missed. Unmeasured cells that seem to be only the host with a little of the guest weren't counted.", "The formation energy depends only on the difference between the two chemical potentials, and other pairs may give the same."], "on HSE06": ["Our DFT code then relaxed the perfect cell and three of the defect's structures in HSE06, on the same lattice. The perfect cell's atoms hardly moved. The valence-band top and the gap of 2.31 eV are HSE06's by our DFT code for the crystal's own cell, whose atoms were relaxed likewise, but on a k-mesh and with its symmetry kept. That hardly changed the gap.", "At each structure's end our DFT code searched for a lower electronic state, with the net spin free. The atoms were held in that search, so it can miss a state that is lower only once they have moved. For the states that count it found none more than 0.03 eV lower.", "With r²SCAN, VASP also relaxed the states that are stable or nearly so in a larger supercell, of 96 atoms whose images lie 13.4 Å apart, and corrected them likewise. That changed their energies by +0.02 eV at 0. HSE06 wasn't run in that cell, and its energies at those charges are given the same changes. Any other charge takes the change of the nearest one that was repeated.", "The defect is neutral at every Fermi level, with no level found in the gap. No positive state was found to be stable in the gap. No negative state was found to be stable in the gap (though the crossing (0/−2) lies only 0.39 eV inside the conduction band).", "Counting from the valence-band top, the study from r²SCAN's energies, in the same gap, has no level in the gap.", "At a charge of 0, it has 3 Al at 1.99 Å and 1 Ga at 2.12 Å, where P had 1 Ga at 2.37 Å and 3 Al at 2.37 Å.", "At a charge of −2 it can rearrange, but the best such structure that was found misses being stable by 0.78 eV where it comes nearest: it has 3 Al at 1.84 to 1.88 Å, where P had 1 Ga at 2.37 Å and 3 Al at 2.37 Å (of which 1 Ga is now 2.83 Å away), and lies 0.7 Å off the site.", "The defect's own relaxation in HSE06 gained 0.00 eV at +2, 0.00 eV at 0 and 0.03 eV at −2."], "on DD-RSH-CAM": ["Our DFT code then relaxed the perfect cell and three of the defect's structures in DD-RSH-CAM, on the same lattice. The perfect cell's atoms moved by up to 0.01 Å, which gained 0.01 eV, and the defect's structures were given the same moves beforehand. The valence-band top and the gap of 2.45 eV are DD-RSH-CAM's by our DFT code for the crystal's own cell, whose atoms were relaxed likewise, but on a k-mesh and with its symmetry kept. That hardly changed the gap. DD-RSH-CAM's share of exact exchange falls from 100% at short range to 13% at long range, which is the inverse of the crystal's electronic permittivity, and is half way between at 0.4 Å.", "At each structure's end our DFT code searched for a lower electronic state, with the net spin free. The atoms were held in that search, so it can miss a state that is lower only once they have moved. For the states that count it found none more than 0.03 eV lower.", "With r²SCAN, VASP also relaxed the states that are stable or nearly so in a larger supercell, of 96 atoms whose images lie 13.4 Å apart, and corrected them likewise. That changed their energies by +0.02 eV at 0. DD-RSH-CAM wasn't run in that cell, and its energies at those charges are given the same changes. Any other charge takes the change of the nearest one that was repeated.", "The defect is neutral at every Fermi level, with no level found in the gap. No positive state was found to be stable in the gap. No negative state was found to be stable in the gap (though the crossing (0/−2) lies only 0.37 eV inside the conduction band).", "Counting from the valence-band top, the study from r²SCAN's energies, in HSE06's gap of 2.3 eV, has no level in the gap.", "At a charge of 0, it has 3 Al at 1.99 Å and 1 Ga at 2.13 Å, where P had 3 Al at 2.37 Å and 1 Ga at 2.38 Å.", "At a charge of −2 it can rearrange, but the best such structure that was found misses being stable by 0.74 eV where it comes nearest: it has 3 Al at 1.83 to 1.88 Å, where P had 3 Al at 2.37 Å and 1 Ga at 2.38 Å (of which 1 Ga is now 2.81 Å away), and lies 0.7 Å off the site.", "The defect's own relaxation in DD-RSH-CAM gained 0.01 eV at +2, 0.00 eV at 0 and 0.03 eV at −2."]}, "run_times": ["HSE06 single point, with a search for lower states, in our DFT code (48 atoms): 144 s on 8 vCPUs (Intel Xeon).", "HSE06 relaxation, with a search for lower states, in our DFT code, 4 runs (48 atoms): 74 to 230 s each on 8 vCPUs (AMD EPYC, Intel Xeon).", "HSE06 band edges of the host in our DFT code, 2 runs (8 atoms): 9 to 21 s each on 16 vCPUs (AMD EPYC, Intel Xeon).", "HSE06 relaxation of the host's own cell in our DFT code (8 atoms): 13 s on 8 vCPUs (AMD EPYC).", "DD-RSH-CAM single point, with a search for lower states, in our DFT code (48 atoms): 184 s on 8 vCPUs (AMD EPYC).", "DD-RSH-CAM relaxation, with a search for lower states, in our DFT code, 4 runs (48 atoms): 105 to 539 s each on 8 vCPUs (AMD EPYC, Intel Xeon).", "DD-RSH-CAM band edges of the host in our DFT code, 2 runs (8 atoms): 12 to 27 s each on 16 vCPUs (AMD EPYC, Intel Xeon).", "DD-RSH-CAM relaxation of the host's own cell in our DFT code (8 atoms): 17 s on 8 vCPUs (AMD EPYC).", "HSE06 single point of a reference in our DFT code, 2 runs (2 to 4 atoms): 8 to 54 s each on 8 vCPUs (AMD EPYC, Intel Xeon).", "r²SCAN single point, with a search for lower states, in our DFT code, 2 runs (48 atoms): 29 to 31 s each on 8 vCPUs (AMD EPYC).", "r²SCAN single point of a reference in our DFT code, 2 runs (2 to 4 atoms): 3 to 4 s each on 8 vCPUs (AMD EPYC)."]}